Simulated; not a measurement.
{"formula": "Sr7Mn4O12", "space_group": "P2_1/c", "property": "surface energy and band edges", "of": {"face": "(0 1 1)", "terminations": ["SrO (out of SrO3), with half a plane of Mn at 0.43 Å, O at 0.90 Å, half a plane of O at 1.15 Å, Sr at 1.54 Å, half a plane of Mn at 1.76 Å, 2 O (out of SrO3) at 2.20 Å and Sr at 2.38 Å beneath it as cut", "SrO (out of SrO3), with half a plane of Mn at 0.43 Å, O at 0.90 Å, half a plane of O at 1.14 Å, Sr at 1.54 Å, half a plane of Mn at 1.76 Å, 2 O (out of SrO3) at 2.20 Å and Sr at 2.38 Å beneath it as cut"]}, "method": {"name": "r²SCAN+U (U = 1.7 eV on Mn) on a slab", "program": "dft"}, "notes": ["The cut isn't flat, but goes round some atoms.", "The cut breaks 20.7 Sr–O (2.53 to 2.89 Å) and 2.1 Mn–O (1.89 Å) bonds per nm², for the two new faces together.", "The slab's two sides differ, so its energy and stress are their means, and any pair of numbers is in the order of the terminations.", "In the slab's middle, the orbitals that have a U started from the crystal's own filling. Near its faces they went on from a thinner slab's, which had started from that too. The free atoms were slightly shaken. The outer ions' other fillings weren't searched, and one may lie lower.", "The slab is bare and stoichiometric. A learned potential (PET-OMat) chose its cut and starting positions, from which r²SCAN+U relaxed it, with its middle held.", "The remaining notes are on the crystal's structure and ground state.", "In our tests on oxides, the gap in r²SCAN with a U missed measured ones by 0.5 eV on average, and was about as often too wide as too narrow.", "r²SCAN+U can choose the wrong magnetic order, or give one to a crystal that really has none."], "caution": "Some of these results are doubtful; see the notes after them.", "structure": {"cell": {"a": 6.957, "b": 9.649, "c": 10.038, "beta": 93.45}, "sites": [["Sr", "2a", 0, 0, 0], ["Sr", "4e", 0.1646, 0.1498, 0.2894], ["Sr", "4e", 0.3529, 0.0105, 0.6713], ["Sr", "4e", 0.5008, 0.6824, 0.4686], ["Mn", "4e", 0.07, 0.6581, 0.9344], ["Mn", "4e", 0.2631, 0.6753, 0.727], ["O", "4e", 0.0038, 0.6023, 0.738], ["O", "4e", 0.1723, 0.2293, 0.5299], ["O", "4e", 0.1792, 0.6664, 0.3295], ["O", "4e", 0.3245, 0.5772, 0.9272], ["O", "4e", 0.3362, 0.5223, 0.6239], ["O", "4e", 0.4925, 0.2429, 0.2875]], "relaxed_in": "r²SCAN+U (U = 1.7 eV on Mn)", "starting_structure": "a measured one from the Crystallography Open Database", "slab": {"atoms": 138, "thickness_A": 20.9, "surface_cell": {"a": 6.96, "b": 13.92, "gamma": 87.5}}}, "values": {"mean_surface_energy_J_per_m2": null, "ionisation_energy_eV": null, "electron_affinity_eV": null}, "ground_state": {"method": "r²SCAN+U", "program": "dft", "energy_above_hull_meV_per_atom": 31, "magnetic_order": "antiferromagnetic"}, "notes_on_the_results": {"notes": ["The slab, or the cell that it's set against, may not have kept the crystal's state of spins and orbitals, since the slab has under a quarter of that cell's gap. So its figures are unreliable, and none is given as a value."], "on_the_method": {"known_error": "None applies, since it gives no value."}}, "run_times": {"this_property": ["The learned potential PET-OMat, first guess at the structure, which DFT may not use (46 atoms): 10 s on 4 vCPUs (Intel Xeon).", "The learned potential PET-OMat, screening and relaxations of candidate slabs, 4 runs: from 2.2 min (at most 96 atoms, 1 face) to 14 min (at most 200 atoms, 6 faces) on 16 vCPUs (AMD EPYC), summing to 26 min.", "r²SCAN+U single point, 21 runs (spin-polarised): from 28 s (46 atoms, 18 k-points) to 12 min (138 atoms, 15 k-points, cell with vacuum) on 16 vCPUs (AMD EPYC), summing to 99 min.", "r²SCAN+U single point, 4 runs (138 atoms, 48 k-points, spin-polarised, cell with vacuum): 23 to 49 min each on 32 vCPUs, summing to 2.1 h.", "r²SCAN+U relaxation in a fixed cell, 12 runs (spin-polarised): from 77 s (46 atoms, 18 k-points, 5 steps) to 23 min (92 atoms, 6 k-points, cell with vacuum, 29 steps) on 16 vCPUs (AMD EPYC), summing to 94 min.", "r²SCAN+U single point with band energies, 4 runs (spin-polarised): from 26 s (46 atoms, 12 k-points, bands at 1 k-point) to 19 min (138 atoms, 15 k-points, bands at 17 k-points, cell with vacuum) on 16 vCPUs (AMD EPYC), summing to 52 min.", "HSE06 single point with band energies (46 atoms, 12 k-points, bands at 2 k-points, spin-polarised): 1.9 min on 32 vCPUs (AMD EPYC).", "HSE06 single point (92 atoms, 2 k-points, spin-polarised, cell with vacuum): 73 min on 32 vCPUs (AMD EPYC).", "HSE06 single point, unfinished (92 atoms, 6 k-points, spin-polarised, cell with vacuum): 20 h on 32 vCPUs (AMD EPYC).", "Together these used 820 vCPU-hours.", "These runs were for 7 cuts of its faces together."]}}